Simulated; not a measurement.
{"formula": "Na2PbHfTe4", "space_group": "P2/m", "property": "effective masses", "method": {"name": "r²SCAN+rVV10 without spin–orbit coupling or phonons, as the bare bands' conductivity masses, averaged over each edge's carriers at 300 K", "program": "The DFT code and BoltzTraP2 26.3.1", "known_error": "In our tests against HSE06 with spin–orbit coupling, r²SCAN's mean masses were 8% off for the electrons of 12 semiconductors and 13% off for the holes of nine, which were mostly too light."}, "notes": ["A carrier's mass is the harmonic mean over directions.", "The distance to the next band is the least at one k-point, among the states within 0.1 eV of the edge.", "Spin–orbit coupling on its heavy atoms can change the masses markedly.", "Coordinates of k are in the reciprocal axes of the conventional cell.", "The remaining notes are on the crystal's structure and ground state.", "Without spin–orbit coupling, the gap in r²SCAN+rVV10 of a compound of Pb, Bi or Po can be far wider than the real one, as it is in PbTe and Bi₂Te₃.", "With spin–orbit coupling a gap in r²SCAN+rVV10 is usually too narrow, so it needn't be nearer the real one than the gap without."], "structure": {"cell": {"a": 7.747, "b": 4.304, "c": 7.738, "beta": 107.82}, "sites": [["Na", "1a", 0, 0, 0], ["Na", "1e", 0.5, 0.5, 0], ["Pb", "1f", 0, 0.5, 0.5], ["Hf", "1g", 0.5, 0, 0.5], ["Te", "2m", 0.273, 0, 0.7346], ["Te", "2n", 0.2801, 0.5, 0.2771]], "relaxed_in": "r²SCAN+rVV10", "starting_structure": "a calculated one from the Alexandria database"}, "values": {"electron_mass_mₑ": 0.49, "electron_masses_by_direction_mₑ": {"along b": 0.19, "along [101]": 1.1, "along [10−1]": 48}, "electron_density_of_states_mass_mₑ": 1.4, "effective_density_of_conduction_states_at_300_K_per_cm3": 4.4e+19, "conduction_bottom_at": "zone-boundary point k = (0.5, 0, −0.5)", "distance_to_the_next_conduction_band_eV": 1.13, "hole_mass_mₑ": 0.5, "hole_masses_by_direction_mₑ": {"at 5° from the normal to the bc plane": 0.25, "along b": 0.69, "at 5° from c": 1.8}, "hole_density_of_states_mass_mₑ": 0.62, "effective_density_of_valence_states_at_300_K_per_cm3": 1.2e+19, "valence_top_at": "zone-boundary point k = (0.5, 0, 0)", "distance_to_the_next_valence_band_eV": 0.27}, "ground_state": {"method": "r²SCAN+rVV10", "program": "dft", "energy_above_hull_meV_per_atom": 31, "magnetic_order": "none"}, "run_times": {"this_property": ["r²SCAN+rVV10 single point with band energies, 5 runs (8 atoms, 96 k-points): from 5 s (bands at 72 k-points) to 20 s (bands at 320 k-points) on 16 vCPUs, summing to 45 s.", "BoltzTraP2, band interpolation and Boltzmann transport (8 atoms, 3 bands, 570 irreducible k-points): 5 s on 4 vCPUs (AMD EPYC).", "Together these used 12 vCPU-minutes."]}}